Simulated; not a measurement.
{"formula": "MgCdSe2", "space_group": "Pc", "property": "Bader charges", "method": {"name": "r²SCAN+rVV10, with Bader's analysis of the density", "program": "our DFT code", "known_error": "In our tests on over 100 crystals, our DFT code's and VASP's mean charges of an element differed by 0.01 e in the median, and by about 0.3 e at most, in perchlorates, where our DFT code's match a calculation with all the electrons."}, "notes": ["Sites are numbered by element in the order of the structure's list, and are given only where an element's atoms differ by 0.05 e or more.", "A Bader charge is not an oxidation state: in a salt it's usually smaller, and in an alloy it also counts how the atoms share the space.", "Our own script averages the atoms' charges, and gives any maximum of the density on a bond between two like atoms of a non-metal or metalloid to those atoms.", "The remaining notes are on the crystal's structure and ground state.", "The gap in r²SCAN+rVV10 is typically 20 to 30% too narrow, by our tests."], "caution": "The crystal's structure or ground state is in some doubt; see the notes after the results.", "structure": {"cell": {"a": 4.043, "b": 7.609, "c": 7.415, "beta": 114.36}, "sites": [["Mg", "2a", 0, 0.1234, 0], ["Cd", "2a", 0.3082, 0.4122, 0.5882], ["Se", "2a", 0.3244, 0.108, 0.7641], ["Se", "2a", 0.8997, 0.382, 0.2037]], "relaxed_in": "r²SCAN+rVV10", "starting_structure": "a calculated one from the Alexandria database"}, "values": {"mean_charges_e": {"Mg": 1.65, "Cd": 0.81, "Se": -1.23}, "charges_of_unlike_sites_e": {"Se1": -1.42, "Se2": -1.04}, "mean_basin_volumes_Å3": {"Mg": 6.9, "Cd": 21.3, "Se": 37.9}}, "ground_state": {"method": "r²SCAN+rVV10", "program": "our DFT code", "energy_above_hull_meV_per_atom": 67, "magnetic_order": "none"}, "notes_on_the_results": {"notes": ["The remaining notes are on the crystal's structure and ground state.", "Another structure of this formula, one built by analogy in space group P-4m2, lies 53 meV per atom below the crystal."]}, "run_times": {"this_property": ["Our DFT code, r²SCAN+rVV10 single point with Bader charges (8 atoms, 200 k-points): 46 s on 4 vCPUs (AMD EPYC)."]}}